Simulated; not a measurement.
{"formula": "BaCaAu2In2", "space_group": "P-3m1", "property": "electric field gradients and quadrupole couplings", "method": {"name": "r²SCAN", "program": "dft", "known_error": "These runs use's own PAW data, which differ from the ground state's."}, "notes": ["The gradients are for atoms at rest. Vzz is the tensor's principal value of largest size. A coupling is the size of eQVzz/h, for the isotope's tabulated quadrupole moment Q (Stone, IAEA, INDC(NDS)-0833, 2021).", "Spin–orbit coupling is left out, which can move the gradients at and beside Au and In. In our tests it moved some heavy elements' by next to nothing, and Bi's in Bi₂Se₃ by over half."], "caution": "Some of these results are doubtful; see the notes after them.", "structure": {"cell": {"a": 4.871, "c": 8.042}, "sites": [["Ba", "1a", 0, 0, 0], ["Ca", "1b", 0, 0, 0.5], ["Au", "2d", "1/3", "2/3", 0.3081], ["In", "2d", "1/3", "2/3", 0.6966]], "relaxed_in": "r²SCAN", "starting_structure": "a calculated one from the Alexandria database"}, "values": {"sites": {"Ba": {"Vzz_1e21_V_per_m2": -6.26, "asymmetry": 0.0, "isotope": "137Ba", "quadrupole_coupling_size_MHz": 35.7, "highest_NQR_line_MHz": 17.9}, "Ca": {"Vzz_1e21_V_per_m2": 1.13, "asymmetry": 0.0, "isotope": "43Ca", "quadrupole_coupling_size_MHz": 1.12, "highest_NQR_line_MHz": 0.239}, "Au": {"Vzz_1e21_V_per_m2": 20.7, "asymmetry": 0.0, "Vzz_axis": "along c (towards a neighbouring In)", "isotope": "197Au", "quadrupole_coupling_size_MHz": 274, "highest_NQR_line_MHz": 137}, "In": {"Vzz_1e21_V_per_m2": 16.2, "asymmetry": 0.0, "isotope": "115In", "quadrupole_coupling_size_MHz": 302, "highest_NQR_line_MHz": 50.3}}}, "ground_state": {"method": "r²SCAN", "program": "dft", "energy_above_hull_meV_per_atom": 24, "magnetic_order": "none"}, "notes_on_the_results": {"notes": ["By Löwdin's projections in the DFT code, Au's d orbitals hold 9.64 electrons, and dxy + dx²−y² − (dxz + dyz)/2 − dz² is −0.03, with z along the axis of Vzz. These counts move charge from anions to cations, so they compare only between sites with like neighbours, and to about 0.03 electron. A positive imbalance makes Vzz more positive, but uneven p orbitals, which aren't counted, often outweigh it.", "The gradient at Au is less sure than the known error says. Those of linear gold(I) were 11 to 38% too small, and those of square-planar gold(III) up to 1.9 mm/s off, most of all where the measured one is near zero.", "At Ba, Ca and In, a coarser mesh of k-points may change the gradient by up to a quarter, or by 0.04 × 10²¹ V/m² where it is small."]}, "run_times": {"this_property": ["r²SCAN single point with electric field gradients (6 atoms, 2,890 k-points): 81 s on 4 vCPUs (Intel Xeon).", "r²SCAN single point with electric field gradients on a coarser k-mesh as a check (6 atoms, 1,352 k-points): 41 s on 4 vCPUs (Intel Xeon).", "r²SCAN single point (6 atoms, 600 k-points): 15 s on 4 vCPUs (AMD EPYC).", "Together these used 9.1 vCPU-minutes."]}}